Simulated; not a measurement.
{"formula": "Ag2SnTe2Se", "space_group": "Cmc2_1", "property": "point defect", "of": {"defect": "Ag vacancy"}, "method": {"name": "HSE06 supercell at one k-point, with the atoms held where r²SCAN+rVV10 left them after a search in PBEsol, and corrected for its size", "program": "VASP 6.6.1, with our DFT code for the band gap and the permittivities, and pydefect 0.10.1 for the correction"}, "notes": ["A shallow level's depth isn't the hybrid's own, since the model takes its mass and permittivity from the study in r²SCAN.", "The remaining notes are on the crystal's structure and ground state.", "The ground state's two gaps alone don't show whether spin–orbit coupling has inverted the bands.", "r²SCAN+rVV10 puts Cu's and Ag's filled d levels too high, so such a compound's gap is typically 0.6 to 1.1 eV too narrow, and can close."], "caution": "Some of these results are doubtful; see the notes after them.", "values": {"host_band_gap_eV": 0.54, "stable_charges": [0, -1], "transition_levels": [{"charges": "0/-1", "above_valence_band_eV": 0.08, "below_conduction_band_eV": 0.45, "kind": "shallow acceptor"}]}, "structure": {"cell": {"a": 13.449, "b": 7.629, "c": 7.246}, "sites": [["Ag", "8b", 0.1559, 0.1683, 0], ["Sn", "4a", 0, 0.3402, 0.494], ["Te", "8b", 0.1681, 0.1746, 0.379], ["Se", "4a", 0, 0.3385, 0.8631]], "relaxed_in": "r²SCAN+rVV10", "starting_structure": "a calculated one from the Alexandria database"}, "ground_state": {"method": "r²SCAN+rVV10", "program": "our DFT code", "energy_above_hull_meV_per_atom": 58, "magnetic_order": "none"}, "notes_on_the_results": {"notes": ["Charges from +1 to −1 were calculated, in a supercell of 48 atoms whose images lie 10.5 Å apart. There, at one mean-value k-point, away from Γ, VASP relaxed six defect structures with PBEsol, and then, with r²SCAN+rVV10, the best at each charge that the defect held. A relaxation stops, often at its first step in the second functional, once it is predicted to gain under 4 meV more in the first or 8 meV in the second, and that gain is counted. One that runs out of steps may have up to 50 meV left. The size correction (after Kumagai and Oba) uses a static permittivity of 12.0 to 14.3 by axis, from our DFT code's perturbation theory with r²SCAN. That functional gives this crystal a direct gap of only 0.20 eV, so the permittivity is a rough one, from a coarse k-mesh that avoids the points of high symmetry.", "VASP then ran HSE06 on two of the defect's structures and on the perfect cell, with the atoms held. Those are the states that were stable in r²SCAN or might become so, and the hybrid hasn't tested any other charge. The valence-band top is the perfect cell's highest level, moved by r²SCAN's step from its k-point to the true top, and the gap of 0.5 eV is HSE06's by our DFT code. These values leave out spin–orbit coupling, which narrows the ground state's gap by 0.09 eV.", "As the Fermi level rises through the gap, the defect's charge goes from 0 to −1. (0/−1) is shallow: no deeper state of its hole was found, and a hydrogen-like model with a calculated band mass of 1 free-electron masses binds it by roughly 0.082 eV. No positive state was found to be stable in the gap.", "Counting from the valence-band top, the study from r²SCAN+rVV10's energies, in the same gap, has (0/−1) shallow, about 0.082 eV from the valence-band top by a hydrogen-like model.", "At a charge of −1, its nearest Se (at first 2.66 Å away) moves about 0.15 Å inwards, and its 3 nearest Te (at first 2.75 to 2.79 Å away) move about 0.3 Å inwards."], "on_the_method": {"known_error": "This sort of defect wasn't checked systematically, but donors' levels deeper than 0.1 eV were 0.3 eV from measured ones on average, and anion vacancies' 0.5 eV."}}, "run_times": {"this_property": ["Our DFT code, r²SCAN single point, 2 runs (12 atoms): 32 s (36 k-points) and 43 s (5×5×5 k-mesh) on 4 vCPUs (Intel Xeon).", "Our DFT code, r²SCAN single point with band energies, 2 runs (12 atoms, 72 k-points): 37 s (bands at 11 k-points) and 3.5 min (bands at 76 k-points) on 4 vCPUs.", "Our DFT code, HSE06 single point with band energies, 2 runs (12 atoms, 48 k-points): 4.6 min (bands at 2 k-points) and 5.1 min (bands at 4 k-points) on 16 vCPUs (AMD EPYC).", "Our DFT code, HSE06 single point (12 atoms, 48 k-points): 3.4 min on 16 vCPUs (AMD EPYC).", "Our DFT code, r²SCAN single point with band energies (12 atoms, 64 k-points, bands at 4 k-points): 21 s on 4 vCPUs (AMD EPYC).", "Our DFT code, r²SCAN DFPT permittivity and Born charges with their ground state (12 atoms, 3×3×3 k-mesh): 3.4 min on 16 vCPUs (AMD EPYC).", "Our DFT code, r²SCAN DFPT Γ-point phonons with their ground state (12 atoms, 3×3×3 k-mesh): 40 min on 16 vCPUs (AMD EPYC).", "pydefect, finite-size charge corrections, 6 runs: 2 to 3 s each on 4 vCPUs (AMD EPYC), summing to 14 s.", "Its runs, timed or not, include those on the perfect crystal, and the semilocal search for the defect's structures."]}}